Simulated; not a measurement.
{"formula": "KPaI6", "space_group": "C2/m", "property": "band gap", "method": {"name": "HSE06, without phonons or spin–orbit coupling, but for the values that name the coupling", "program": "dft", "known_error": "In our three tests on gaps that end in an empty f level, HSE06 without spin–orbit coupling lay 0 to 1.1 eV above the measured optical gap."}, "notes": ["The change that spin–orbit coupling makes to the gap is from HSE06 made self-consistent with it.", "Coordinates of k are in the reciprocal axes of the conventional cell.", "The remaining notes are on the crystal's structure and ground state.", "Few compounds of Pa have been made, so a missing competing phase is likelier than usual."], "values": {"band_gap_eV": 2.47, "gap_type": "indirect, but nearly direct", "valence_top_at": "zone-boundary point k = (0, 0, 0.5)", "conduction_bottom_at": "Γ", "least_direct_gap_eV": 2.48, "least_direct_gap_at": "zone-boundary point k = (0, 0, 0.5)", "band_gap_with_spin_orbit_eV": 2.24, "gap_type_with_spin_orbit": "direct, or nearly so", "least_direct_gap_with_spin_orbit_eV": 2.24}, "structure": {"cell": {"a": 8.302, "b": 12.383, "c": 7.539, "beta": 105.97}, "sites": [["K", "2a", 0, 0, 0], ["Pa", "2d", 0, 0.5, 0.5], ["I", "4i", 0.2363, 0, 0.6894], ["I", "8j", 0.1793, 0.3296, 0.7505]], "relaxed_in": "r²SCAN+rVV10", "starting_structure": "a calculated one from the Alexandria database"}, "ground_state": {"method": "r²SCAN+rVV10", "program": "dft", "energy_above_hull_meV_per_atom": 0, "band_gap_eV": 1.48, "band_gap_with_spin_orbit_eV": 1.31, "magnetic_order": "none"}, "run_times": {"this_property": ["HSE06 single point with band energies, 2 runs (8 atoms): 64 s (12 k-points, bands at 2 k-points) and 2.2 min (45 k-points, bands at 6 k-points) on 16 vCPUs.", "HSE06+SOC single point with band energies (8 atoms, 12 k-points, bands at 2 k-points): 6.6 min on 16 vCPUs (Intel Xeon).", "Together these used 2.6 vCPU-hours."]}}